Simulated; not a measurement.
{"formula": "CuAlTe2", "space_group": "I-42d", "property": "relaxed structure and ground state", "method": {"name": "r²SCAN0", "program": "dft", "in_general": "The crystal is relaxed with density functional theory in a plane-wave PAW code, using r²SCAN0, a hybrid of r²SCAN with a quarter of exact exchange, with spin. DFT starts from a learned potential's guess (PET-MAD or PET-OMat) where that lies near the starting structure, and from the starting structure too where the guess goes far. A few collinear magnetic orders are tried wherever a moment survives, and the relaxation keeps the starting symmetry unless such an order lowers it. All this is at 0 K, for perfectly ordered crystals, without zero-point energy, spin–orbit coupling, a Hubbard U or long-range dispersion forces. Here r²SCAN relaxes each crystal first and searches its magnetic orders. r²SCAN0 then relaxes it again on a coarser k-mesh, and its energy is corrected to the usual mesh by the change that r²SCAN shows between the two. In HSE06, where we tested it, that leaves an error of about 2 meV per atom in an insulator, and up to 20 in a metal. Where both functionals give a crystal no moments and a gap of over 0.15 eV, and r²SCAN shows that the coarser mesh displaces its structure, that is corrected in the same way.", "caveats": ["Spin–orbit coupling, which is left out, may narrow this gap. In our tests on 257 tellurides, pooled over methods from PBE and r²SCAN to hybrids and G₀W₀, it took 0.2 eV off the gap in the median, and up to 0.6."]}, "structure": {"cell": {"a": 6.058, "c": 11.917}, "sites": [["Cu", "4a", 0, 0, 0], ["Al", "4b", 0, 0, 0.5], ["Te", "8d", 0.2468, 0.25, 0.125]], "relaxed_in": "r²SCAN0", "starting_structure": "a calculated one from the Materials Project", "before_relaxation": {"space_group": "I-42d", "cell": {"a": 6.035, "c": 12.012}, "sites": [["Cu", "4a", 0, 0, 0], ["Al", "4b", 0, 0, 0.5], ["Te", "8d", 0.2416, 0.25, 0.125]]}}, "values": {"volume_Å3_per_atom": 27.33, "density_g_per_cm3": 5.25, "formation_energy_eV_per_atom": -0.579, "band_gap_eV": 3.18, "least_direct_gap_eV": 3.18, "magnetic_order": "none"}, "measured": ["Measured at an unlisted temperature: a = 5.976 Å and c = 11.804 Å (Hahn et al., Zeitschrift für anorganische und allgemeine Chemie 271, 153, 1953; COD 1542203). The relaxed volume is 3.8% larger. Only the cell is compared, since that entry's coordinates are uncertain."], "notes_on_the_results": {"notes": ["Relaxed CuAlTe₂: space group I-42d, 8 atoms in the primitive cell, 27.33 Å³ per atom, 5.25 g/cm³", "Neighbours: Cu has 4 Te at 2.60 Å [CuTe₄ tetrahedron]. Al has 4 Te at 2.62 Å [AlTe₄ tetrahedron]. Te has 2 Cu at 2.60 Å and 2 Al at 2.62 Å.", "Formation energy: −0.579 eV per atom, from fcc Cu (space group Fm-3m), fcc Al (space group Fm-3m) and trigonal Te (space group P3_121).", "Magnetism: no moments.", "r²SCAN had relaxed the crystal to 27.41 Å³ per atom.", "Band gap (r²SCAN0): 3.18 eV, direct, at Γ. Spin–orbit coupling, which is left out, may narrow this gap. In our tests on 257 tellurides, pooled over methods from PBE and r²SCAN to hybrids and G₀W₀, it took 0.2 eV off the gap in the median, and up to 0.6. On this structure r²SCAN's gap is 1.73 eV, and direct."]}, "run_times": {"this_calculation": ["r²SCAN single point, 4 runs (8 atoms): from 6 s (3×3×3 k-mesh) to 14 s (200 k-points) on 4 vCPUs, summing to 39 s.", "r²SCAN relaxation (8 atoms, 75 k-points, 4 steps): 14 s on 4 vCPUs (Intel Xeon 6975P-C).", "r²SCAN0 relaxation (8 atoms, 3×3×3 k-mesh, 4 steps): 21 s on 16 vCPUs (AMD EPYC).", "r²SCAN single point with band energies, 2 runs (8 atoms, 75 k-points): 10 s (bands at 27 k-points) and 12 s (bands at 49 k-points) on 4 vCPUs (AMD EPYC).", "r²SCAN0 single point with band energies (8 atoms, 75 k-points, bands at 4 k-points): 37 s on 16 vCPUs (AMD EPYC).", "Together these used 20 vCPU-minutes."]}}